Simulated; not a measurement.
{"formula": "KNa2PuCl6", "space_group": "R3", "property": "Bader charges", "method": {"name": "r²SCAN+U (U = 1 eV on Pu), with Bader's analysis of the density", "program": "our DFT code", "known_error": "In our tests on over 100 crystals, our DFT code's and VASP's mean charges of an element differed by 0.01 e in the median, and by about 0.3 e at most, in perchlorates, where our DFT code's match a calculation with all the electrons."}, "notes": ["A Bader charge is not an oxidation state: in a salt it's usually smaller, and in an alloy it also counts how the atoms share the space.", "Our own script averages the atoms' charges, and gives any maximum of the density on a bond between two like atoms of a non-metal or metalloid to those atoms.", "The values leave out spin–orbit coupling.", "The remaining notes are on the crystal's structure and ground state.", "With spin–orbit coupling a gap in r²SCAN+U is usually too narrow, so it needn't be nearer the real one than the gap without.", "r²SCAN+U can choose the wrong magnetic order, or give one to a crystal that really has none."], "caution": "The crystal's structure or ground state is in some doubt; see the notes after the results.", "values": {"mean_charges_e": {"K": 0.87, "Na": 0.89, "Pu": 2.07, "Cl": -0.79}, "mean_basin_volumes_Å3": {"K": 21.6, "Na": 9.5, "Pu": 21.0, "Cl": 36.8}}, "structure": {"cell": {"a": 7.187, "c": 19.423}, "sites": [["K", "3a", 0, 0, 0], ["Na", "3a", 0, 0, 0.2019], ["Na", "3a", 0, 0, 0.7127], ["Pu", "3a", 0, 0, 0.5154], ["Cl", "9b", 0.0087, 0.3477, 0.7806], ["Cl", "9b", 0.0718, 0.7142, 0.2747]], "relaxed_in": "r²SCAN+U (U = 1 eV on Pu)", "starting_structure": "a calculated one from the Alexandria database"}, "ground_state": {"method": "r²SCAN+U", "program": "our DFT code", "energy_above_hull_meV_per_atom": 31, "magnetic_order": "ferromagnetic", "kind_of_order_is_decided_in_this_method": false}, "notes_on_the_results": {"notes": ["The basins leave out 2% of the cell, where the density is under 0.001 electrons per bohr³.", "The remaining notes are on the crystal's structure and ground state.", "The ground state's moments on plutonium are the spins alone, without the orbital moments that spin–orbit coupling brings. The real moments on plutonium, and their order, may be quite different, or they may vanish.", "The magnetic order is undecided, since the lowest states are too close to rank with confidence. The spins lie 7.2 Å or more apart and hardly couple, so they would be paramagnetic at all but the lowest temperatures.", "An order of the f orbitals strains the crystal by up to 0.2% and shifts atoms by up to 0.04 Å, which is averaged out in the structure that is given."]}, "run_times": {"this_property": ["Our DFT code, r²SCAN+U single point with Bader charges (10 atoms, 144 k-points, spin-polarised): 86 s on 16 vCPUs (Intel Xeon)."]}}